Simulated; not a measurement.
{"formula": "Ba2Ag3In5", "space_group": "Ibam", "property": "relaxed structure and formation energy", "method": {"name": "r²SCAN", "program": "dft", "known_error": "On alloys and other crystals with few anions or none in our tests, it missed measured formation enthalpies by 0.05 eV per atom and volumes by 1.5% on average. Its competing phases and elements may have used any of our builds. Put on one zero, their energies agreed within 0.13 meV per atom in nine of ten, but about one magnetic run in fifty ended in another state."}, "notes": ["A learned potential took the relaxation's first steps, and DFT finished it. No distortion of lower symmetry was looked for, except any that an order of spins or orbitals brings, so the crystal may be unstable against one.", "The hull is built from a list of measured and predicted phases of these elements, in the same method. Most of those were relaxed by a learned potential and then loosely by DFT, which in a few left the potential's cell as it was.", "In our tests the cohesive energies of 22 transition metals missed by 0.4 eV per atom on average, and a compound carries its elements' errors in proportion.", "The states at the Fermi level are averaged over about 0.1 eV.", "A label such as Ag1 counts that element's sites, in the structure's order.", "The formation energy is relative to bcc Ba, fcc Ag and tetragonal In.", "Our list of phases has no other structure of this formula, so none was compared."], "values": {"formation_energy_eV_per_atom": -0.413, "energy_above_hull_meV_per_atom": 18, "cohesive_energy_eV_per_atom": 2.88, "band_gap_eV": 0.0, "states_at_fermi_level_per_eV_per_atom": 0.5, "unenhanced_sommerfeld_coefficient_mJ_per_K2_per_mol_of_atoms": 1.17, "density_g_per_cm3": 7.06, "volume_Å3_per_atom": 27.58, "magnetic_order": "none", "dimensions_of_bonding": 3, "is_polar": false, "nearest_neighbours_Å": {"Ag–In": 2.8, "Ba–In": 3.63}, "neighbours": {"Ba": "10 In at 3.63 to 3.87 Å and 6 Ag (2 at 3.67, 2 at 3.69 and 2 at 3.82 Å)", "Ag1": "6 In (4 at 2.83 and 2 at 3.49 Å), 2 Ag at 3.41 Å and 4 Ba at 3.82 Å [distorted cuboctahedron]", "Ag2": "5 In (1 at 2.80 and 4 at 2.86 Å) and 4 Ba (2 at 3.67 and 2 at 3.69 Å)", "In1": "4 Ag at 2.86 Å, 4 In (2 at 3.30 and 2 at 3.41 Å) and 4 Ba at 3.87 Å [distorted cuboctahedron]", "In2": "3 Ag (2 at 2.86 and 1 at 3.49 Å), 5 In (2 at 2.97, 1 at 3.30 and 2 at 3.41 Å) and 4 Ba (2 at 3.80 and 2 at 3.83 Å) [distorted cuboctahedron]", "In3": "3 Ag (1 at 2.80 and 2 at 2.83 Å), 2 In at 2.97 Å and 4 Ba (1 at 3.63, 2 at 3.68 and 1 at 3.72 Å)"}, "lowest_mixture_of_other_formulas": [{"formula": "BaAgIn3", "space_group": "I4mm", "share_of_atoms": 0.5, "formation_energy_eV_per_atom": -0.47, "structure_is_from": "OQMD"}, {"formula": "BaIn2", "space_group": "Imma", "share_of_atoms": 0.3, "formation_energy_eV_per_atom": -0.655, "structure_is_from": "the Materials Project"}, {"formula": "Ag", "share_of_atoms": 0.2}], "energy_above_that_mixture_meV_per_atom": 18}, "structure": {"cell": {"a": 11.918, "b": 13.58, "c": 6.816}, "sites": [["Ba", "8j", 0.2471, 0.1275, 0], ["Ag", "4a", 0, 0, 0.25], ["Ag", "8j", 0.1336, 0.3785, 0], ["In", "4b", 0.5, 0, 0.25], ["In", "8g", 0, 0.2568, 0.25], ["In", "8j", 0.1317, 0.8801, 0]], "relaxed_in": "r²SCAN", "before_relaxation": {"source": "a calculated one from the Alexandria database", "space_group": "Ibam", "cell": {"a": 11.944, "b": 13.689, "c": 6.93}, "sites": [["Ba", "8j", 0.2479, 0.1278, 0], ["Ag", "4a", 0, 0, 0.25], ["Ag", "8j", 0.1326, 0.3779, 0], ["In", "4b", 0.5, 0, 0.25], ["In", "8g", 0, 0.2556, 0.25], ["In", "8j", 0.133, 0.881, 0]]}}, "notes_on_the_results": {"notes": ["The relaxed crystal is itself among the listed phases, one from Alexandria.", "No lower state came from starting with parallel spins."]}, "run_times": {"relaxation_and_ground_state": ["The learned potential PET-MAD, first guess at the structure, which DFT may not use (20 atoms): 9 s on 4 vCPUs (Intel Xeon).", "r²SCAN single point, 5 runs (20 atoms): from 45 s (75 k-points, spin-polarised, light settings) to 81 s (24 k-points, spin-polarised) on 4 vCPUs, summing to 5.1 min.", "r²SCAN relaxation (20 atoms, 80 k-points, 5 steps): 21 s on 16 vCPUs (AMD EPYC).", "r²SCAN relaxation (20 atoms, 192 k-points, 4 steps): 4 s on one H100 GPU.", "r²SCAN single point with band energies (20 atoms, 96 k-points, bands at 76 k-points): 2.0 min on 4 vCPUs (Intel Xeon 6975P-C).", "Together these used 35 vCPU-minutes and 4 s of an H100."]}}